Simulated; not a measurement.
{"formula": "Mg2P2Se6", "space_group": "C2/m", "property": "effective masses", "method": {"name": "r²SCAN+rVV10 without spin–orbit coupling or phonons, as the bare bands' conductivity masses, averaged over each edge's carriers at 300 K", "program": "The DFT code and BoltzTraP2 26.3.1", "known_error": "In our tests against HSE06 with spin–orbit coupling, r²SCAN's mean masses were 8% off for the electrons of 12 semiconductors and 13% off for the holes of nine, which were mostly too light."}, "notes": ["The layers lie in the ab plane.", "A carrier's mass is the harmonic mean over directions.", "The distance to the next band is the least at one k-point, among the states within 0.1 eV of the edge.", "Coordinates of k are in the reciprocal axes of the conventional cell.", "The remaining notes are on the crystal's structure and ground state.", "The gap in r²SCAN+rVV10 is typically 20 to 30% too narrow, by our tests."], "values": {"electron_mass_mₑ": 0.61, "electron_masses_by_direction_mₑ": {"along b": 0.44, "along a": 0.45, "normal to the ab plane": 2.5}, "electron_mass_within_layers_mₑ": 0.45, "electron_density_of_states_mass_mₑ": 1.7, "effective_density_of_conduction_states_at_300_K_per_cm3": 5.7e+19, "conduction_bottom_at": "near k = (0.67, 0.01, −0.46)", "distance_to_the_next_conduction_band_eV": 0.03, "hole_mass_mₑ": 0.87, "hole_masses_by_direction_mₑ": {"at 4° from the normal to the ab plane": 4.7, "across that direction": 0.62}, "hole_mass_within_layers_mₑ": 0.62, "hole_density_of_states_mass_mₑ": 1.8, "effective_density_of_valence_states_at_300_K_per_cm3": 5.9e+19, "valence_top_at": "near k = (0.33, 1, −0.33)", "distance_to_the_next_valence_band_eV": 0.34}, "structure": {"cell": {"a": 6.389, "b": 11.071, "c": 7.127, "beta": 106.97}, "sites": [["Mg", "4g", 0, 0.1671, 0], ["P", "4i", 0.447, 0, 0.8371], ["Se", "4i", 0.2512, 0, 0.2505], ["Se", "8j", 0.2468, 0.335, 0.2519]], "relaxed_in": "r²SCAN+rVV10", "starting_structure": "a calculated one from the Alexandria database"}, "ground_state": {"method": "r²SCAN+rVV10", "program": "dft", "energy_above_hull_meV_per_atom": 0, "magnetic_order": "none"}, "run_times": {"this_property": ["r²SCAN+rVV10 single point with band energies, 5 runs (10 atoms, 36 k-points): from 8 s (bands at 72 k-points) to 15 s (bands at 320 k-points) on 16 vCPUs (AMD EPYC), summing to 59 s.", "r²SCAN+rVV10 single point with band energies (10 atoms, 36 k-points, bands at 2 k-points): 7 s on 4 vCPUs (AMD EPYC).", "BoltzTraP2, band interpolation and Boltzmann transport (10 atoms, 5 bands, 535 irreducible k-points): 8 s on 4 vCPUs (AMD EPYC).", "Together these used 17 vCPU-minutes."]}}